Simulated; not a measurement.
{"material": "A free film of polar orthorhombic (Pca2₁) Hf0.5Zr0.5O2 with (101) faces, 8 layers of cations thick, at its crystal's own lattice, with 2 × (H2O taken up) on each face of the cell, with 1 × (H⁺ taken off on the polarisation's positive face and H⁺ added on its negative one) in the cell", "series": ["A free film of polar orthorhombic (Pca2₁) Hf0.5Zr0.5O2 with (101) faces, 8 layers of cations thick, at its crystal's own lattice, with n × (H2O taken up) on each face of the cell, with 1 × (H⁺ taken off on the polarisation's positive face and H⁺ added on its negative one) in the cell. What changes is the number n.", "A free film of polar orthorhombic (Pca2₁) Hf0.5Zr0.5O2 with (101) faces, 8 layers of cations thick, at its crystal's own lattice, with 2 × (H2O taken up) on each face of the cell. What changes is what cancels the polarisation's bound charge.", "A free film of a compound in the phase polar orthorhombic (Pca2₁) with (101) faces, 8 layers of cations thick, at its crystal's own lattice, with 2 × (H2O taken up) on each face of the cell, with 1 × (H⁺ taken off on the polarisation's positive face and H⁺ added on its negative one) in the cell. What changes is the compound."], "method": "Plane-wave PAW DFT in VASP 6.6.1, with static nuclei and a 600 eV cutoff, on a neutral periodic film of Zr8Hf8O36H8 with 14 Å of vacuum and a dipole correction. It was cut from the crystal's r²SCAN+rVV10 structure (indexed on a cell of 5.248, 5.039 and 5.061 Å at 90.0°, 90.2° and 90.0°), with a face of 5.039 × 7.304 Å at 90.0°. Hf and Zr fill alternate planes, which cross the film. Energies are on a 2×1 k-mesh that is shifted off Γ. Levels are on a 2×2 one with Γ, which can miss a band's edge, and so are HSE06's energies, as differences from r²SCAN+rVV10's. One-shot HSE06 is HSE06's energy and levels on r²SCAN+rVV10's orbitals, without self-consistency. There is no vibrational energy, substrate or electrode. The learned potential PET-MAD, with an electrostatic term of ours, relaxed 1140 arrangements of a face on 1 cut of the crystal, with the inside held, and then 46 whole films. With its steps, r²SCAN+rVV10 relaxed 3 structures, and this is the lowest that keeps the phase. The others ended +0.03 and +0.03 eV from it. No larger cell was searched, and no other phase unless the film fell into it. Every atom was free, with no symmetry. The other functionals' values are single points on that structure and on its crystal's. By our own marks, a film keeps its phase if at most a twentieth of its middle layers' bonds break, as few are new, and as vectors they lie within 0.35 Å of the crystal's on average. A bond that moves by over 1.2 Å counts as broken.", "known_errors": ["We have no measured energy for this sort of ending.", "The crystals' ionisation energies in HSE06, one-shot or self-consistent, against 9 from photoemission on oxides and GaN: 7% off on average (our mark is 10%), and 3 are too large in size; the changes between them are 71% off (mark 50%), and 24 of 27 go the right way. This missed our marks.", "A search with twice the effort, from another seed, found a lower form, by over 0.02 J/m², in 3 of 34 films with an ending or moved ions that keep their phase. The largest gain was 0.09 J/m², or 8% of their mean surface energy.", "The records give the forms so found, but a film with no such start may have missed as much.", "With hydrogen on the faces, the levels depend on which of several nearly tied arrangements is lowest. In 33 of our first 94 watered films with several forms, those within 0.1 eV of each other differed by over 0.5 eV in the vacuum's step, and by up to 1.9 eV, or 30% of an ionisation energy.", "In PBEsol, Quantum ESPRESSO's energies for each area differ from VASP's by 1.1% on average, in 82 of our bare films.", "On average over the 306 of our bare Hf0.5Zr0.5O2 films that had both, one-shot HSE06 differs from self-consistent HSE06 by 0.2% in the energy for each area, +0.05 eV (+0.6%) in the ionisation energy and +0.13 eV (+2.4%) in the gap."], "doubts": ["Some of these results are doubtful; see the notes after them."], "thickness_at_the_crystal's_density_nm": 1.45, "r²SCAN+rVV10_phase": "Of the 81 bonds that its middle has as cut, it has broken 0, and it has made 0 new. As vectors they lie 0.05 Å from the crystal's. The coordination there is 6.8. So it keeps its phase.", "energies": {"about": "The film's energy over that of its crystal and the gases, for the area of its two faces, so it's their mean. The cell takes up 4 H2O, as free molecules at 0 K.", "surface_energy_J_per_m2": {"r²SCAN+rVV10": 0.351, "r²SCAN": 0.222, "PBEsol": 0.194, "LDA": 0.129, "one-shot HSE06": 0.232, "spread_as_percent_of_the_main_value": 63}, "the_compound's_usual_phase": "monoclinic (P2₁/c)", "the_film's_energy_over_that_phase's_crystal_and_the_gases_meV_per_cation": {"r²SCAN+rVV10": 139.4, "r²SCAN": 118.4, "PBEsol": 111.0, "LDA": 80.4, "one-shot HSE06": 132.8}, "its_own_crystal's_part_of_that_meV_per_cation": {"r²SCAN+rVV10": 38.7, "r²SCAN": 54.6, "PBEsol": 55.2, "LDA": 43.3, "one-shot HSE06": 66.1}, "coverage": "5.43 × (H2O taken up) per nm²", "energy_of_the_change_from_the_bare_film_eV": {"for": "the whole cell", "r²SCAN+rVV10": -8.527, "r²SCAN": -7.943, "PBEsol": -7.523, "LDA": -8.851, "one-shot HSE06": -7.217, "methods_agree_on_the_sign": "yes"}}, "r²SCAN+rVV10_stress": {"about": "The film's stress beyond its crystal's, as the mean of its two faces. It's positive where a face would shrink, and x is along the cell's first axis.", "surface_stress_N_per_m": {"xx": 0.35, "yy": 1.76, "xy": -0.36}}, "r²SCAN+rVV10_polarisation": {"the_crystal's_bound_charge_by_formal_charges": "0.87 e on each face of the cell (38 μC/cm²), positive on the bottom", "opposite_charge_of_the_moved_ions_e": 1, "cations'_mean_shift_against_the_anions_along_x_y_and_the_normal_A": {"in_the_crystal": [0.0, -0.211, -0.197], "in_the_film's_middle": [0.005, -0.214, -0.217]}, "about_that_shift": "The film's is the crystal's, plus the mean change in each middle cation's offset from the centre of the 8 anions that are its nearest in the unstrained crystal.", "that_shift_in_the_middle_along_the_crystal's_as_percent_of_it": 106}, "levels_eV": {"the_top's_vacuum_over_the_bottom's": {"r²SCAN+rVV10": -1.26, "r²SCAN": -1.27, "PBEsol": -1.16, "LDA": -1.14}, "about_the_edges": "Against the vacuum beside each face. The film's own edges are its last filled and first empty levels, wherever in the film they lie. The crystal's edges are those of the bulk, placed by the mean potential at the middle layers' cations, so they leave out surface states and confinement.", "the_film's_own_edges": {"r²SCAN+rVV10": {"top": {"ionisation_energy": 5.42, "electron_affinity": 1.13}, "bottom": {"ionisation_energy": 6.69, "electron_affinity": 2.39}, "gap": 4.29}, "one-shot HSE06": {"top": {"ionisation_energy": 6.18, "electron_affinity": 0.65}, "bottom": {"ionisation_energy": 7.45, "electron_affinity": 1.92}, "gap": 5.53}}, "the_crystal's_edges": {"r²SCAN+rVV10": {"top": {"ionisation_energy": 5.52, "electron_affinity": 1.02}, "bottom": {"ionisation_energy": 6.78, "electron_affinity": 2.28}, "gap": 4.5}, "one-shot HSE06": {"top": {"ionisation_energy": 6.26, "electron_affinity": 0.54}, "bottom": {"ionisation_energy": 7.53, "electron_affinity": 1.81}, "gap": 5.72}}, "change_in_the_crystal's_ionisation_energy_from_the_bare_film_as_the_faces'_mean": {"r²SCAN+rVV10": -0.51, "one-shot HSE06": -0.51, "methods_agree_on_the_sign": "yes"}}, "r²SCAN+rVV10_structure": {"about": "Coordinations are Hoppe's effective ones, with their weighted bond lengths. An anion's charge is Bader's, with its hydrogens'. A face's anions are those down to 1.2 Å under its outer layer of cations.", "space_group_within_0.05_A": "P1", "its_cut_leaves_two_like_faces": false, "the_crystal": {"coordination": 6.8, "bond_A": 2.139, "bader_charge_e": 2.67, "anions": ["4 O on 3 cations at 2.11 Å, -1.33 e", "4 O on 4 cations at 2.18 Å, -1.34 e"]}, "layers_of_cations_from_the_top": {"coordination": [6.3, 6.9, 6.8, 6.8, 6.8, 6.8, 6.6, 5.3], "bond_A": [2.124, 2.142, 2.139, 2.14, 2.14, 2.14, 2.14, 2.066], "bader_charge_e": [2.66, 2.68, 2.67, 2.67, 2.67, 2.67, 2.67, 2.64]}, "spacings_between_them_A": [1.77, 1.829, 1.807, 1.83, 1.788, 1.878, 1.716], "their_changes_from_the_crystal's_percent": [-2.7, 0.6, -0.6, 0.6, -1.6, 3.3, -5.7], "each_face's_anions_and_any_foreign_ones_inside": {"top": ["3 O on 3 cations at 2.12 Å, -1.32 e", "1 OH on 1 cation at 2.07 Å, -0.69 e", "2 OH on 2 cations at 2.20 Å, -0.71 e", "1 OH2 on 1 cation at 2.28 Å, +0.01 e"], "bottom": ["1 O on 2 cations at 1.98 Å, -1.26 e", "2 O on 3 cations at 2.11 Å, -1.32 e", "2 OH on 1 cation at 1.98 Å, -0.66 e", "1 OH on 3 cations at 2.32 Å, -0.71 e"]}, "cell_A": [[5.039, 0.0, 0.0], [0.0, 7.304, 0.0], [0.0, 0.0, 32.1]], "fractional_positions": {"H": "0.7989 0.7486 0.7815; 0.8891 0.2542 0.7805; 0.7216 0.5415 0.7683; 0.1140 0.9772 0.7288; 0.1031 0.5357 0.7258; 0.6784 0.8344 0.2805; 0.9053 0.1859 0.2578; 0.3693 0.6153 0.2185", "O": "0.6747 0.6764 0.7657; 0.8049 0.3338 0.7607; 0.9214 0.9781 0.7302; 0.0788 0.6100 0.7012; 0.4687 0.9991 0.7003; 0.5634 0.4826 0.6981; 0.0648 0.2371 0.6716; 0.9191 0.8533 0.6457; 0.4431 0.7390 0.6451; 0.5286 0.2472 0.6418; 0.9318 0.4948 0.6144; 0.5433 0.9905 0.5895; 0.0735 0.1141 0.5875; 0.4627 0.5090 0.5870; 0.0718 0.7551 0.5583; 0.4578 0.2495 0.5333; 0.9241 0.3768 0.5305; 0.5411 0.7661 0.5301; 0.9302 0.0137 0.5012; 0.5412 0.5077 0.4767; 0.0786 0.6387 0.4749; 0.4615 0.0258 0.4736; 0.0740 0.2735 0.4457; 0.4579 0.7681 0.4203; 0.9234 0.8959 0.4171; 0.5380 0.2854 0.4160; 0.9185 0.5370 0.3915; 0.5337 0.0228 0.3633; 0.0616 0.1583 0.3617; 0.4494 0.5481 0.3602; 0.0663 0.7984 0.3305; 0.8924 0.4602 0.3096; 0.4330 0.2841 0.3055; 0.5349 0.8100 0.2999; 0.9642 0.0739 0.2706; 0.2529 0.5797 0.2406", "Hf": "0.7262 0.2218 0.7026; 0.2751 0.4741 0.6486; 0.7330 0.7320 0.5916; 0.2698 0.9902 0.5349; 0.7312 0.2506 0.4779; 0.2666 0.5103 0.4221; 0.7338 0.7639 0.3654; 0.2516 0.0365 0.3122", "Zr": "0.7071 0.7546 0.6970; 0.2665 0.0066 0.6408; 0.7347 0.2661 0.5838; 0.2673 0.5241 0.5279; 0.7343 0.7827 0.4709; 0.2664 0.0434 0.4153; 0.7173 0.3083 0.3550; 0.2497 0.5494 0.3013"}}, "notes_on_the_results": {"doubts": ["The bare film that its change counts from is only metastable, 0.21 J/m² over one that has left the phase, in r²SCAN+rVV10."]}, "run_times": ["a crystal's r²SCAN+rVV10 relaxation in VASP, with steps from PET-MAD, 2 runs (12 atoms): 255 to 281 s each on 16 vCPUs (AMD EPYC, Intel Xeon).", "a search of the faces with the learned potential PET-MAD, 5 runs (48 to 60 atoms): 270 to 1,176 s each on 16 vCPUs (AMD EPYC, Intel Xeon).", "a film's r²SCAN+rVV10 relaxation in VASP, with steps from PET-MAD, 8 runs (48 to 60 atoms): 386 to 1,364 s each on 16 vCPUs (AMD EPYC, Intel Xeon).", "relaxations with the learned potential PET-MAD, 5 runs (48 to 60 atoms): 37 to 87 s each on 8 vCPUs (AMD EPYC, Intel Xeon).", "a film's single points in VASP, in r²SCAN+rVV10, r²SCAN, PBEsol and the LDA, with Bader's charges by critic2, 2 runs (48 to 60 atoms): 724 to 1,227 s each on 16 vCPUs (AMD EPYC).", "a film's one-shot HSE06 single point in VASP, after one in r²SCAN+rVV10, 2 runs (48 to 60 atoms): 612 to 878 s each on 16 vCPUs (AMD EPYC).", "a crystal's single points in VASP, in r²SCAN+rVV10, r²SCAN, PBEsol and the LDA, with Bader's charges by critic2 (12 atoms): 143 s on 8 vCPUs (Intel Xeon).", "a crystal's one-shot HSE06 single point in VASP, after one in r²SCAN+rVV10, 3 runs (12 atoms): 174 to 288 s each on 8 vCPUs (AMD EPYC).", "a crystal's single points in VASP, in r²SCAN+rVV10, r²SCAN, PBEsol and the LDA, with Bader's charges by critic2, 2 runs (12 atoms): 169 to 322 s each on 16 vCPUs (AMD EPYC).", "a film's HSE06 single point in VASP, after one in r²SCAN+rVV10 (48 atoms): 5,408 s on 32 vCPUs (Intel Xeon).", "a crystal's HSE06 single point in VASP, after one in r²SCAN+rVV10 (12 atoms): 976 s on 32 vCPUs (AMD EPYC).", "a molecule's r²SCAN+rVV10 relaxation in VASP, and its single points in the other functionals (3 atoms): 457 s on 16 vCPUs (AMD EPYC)."]}